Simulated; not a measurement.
{"material": "amorphous W₆₇N₃₃", "nominal_atomic_percent": {"N": 33.0, "W": 67.0}, "how_its_cells_were_made": "The learned potential PET-MAD-S 1.6 cooled 6 melts of about 100 atoms (starting temperature 4100 to 4500 K) at 91 to 99 K/ps, with its pressure corrected to DFT's, to 45% of their starting temperature, and then to 300 K in a few ps. VASP, in r²SCAN at one k-point, without spin, then relaxed each glass's atoms and volume at 0 K. Springs keep nitrogen atoms from pairing while a cell is hot, so a real melt might lose that nitrogen as gas. So fast a quench leaves more disorder than a real glass has, and the composition may really crystallise or unmix.", "cell": "Number 5 of 6. One cell's values scatter about the glass's.", "atoms_in_the_cell": {"N": 32, "W": 65}, "structure": {"method": "A learned potential's quench, relaxed in r²SCAN by VASP.", "cubic_cell_side_angstrom": 10.887, "positions_angstrom": {"N": [[9.0, 4.27, 2.12], [4.13, 10.85, 9.26], [2.64, 8.91, 0.23], [0.25, 4.39, 0.8], [0.89, 3.37, 8.24], [3.0, 6.76, 3.16], [7.85, 1.23, 5.17], [7.7, 6.41, 0.75], [5.17, 0.42, 6.77], [4.13, 2.94, 2.72], [3.48, 9.03, 7.04], [4.62, 5.76, 0.31], [1.54, 7.17, 8.92], [5.88, 4.24, 6.09], [1.87, 7.93, 5.37], [6.71, 8.84, 0.27], [1.1, 10.19, 8.64], [4.62, 7.97, 9.09], [7.42, 1.12, 8.03], [8.83, 3.98, 5.77], [0.97, 2.08, 4.0], [6.37, 3.97, 1.34], [3.48, 0.38, 1.62], [8.96, 3.79, 8.55], [8.21, 6.14, 8.02], [5.09, 9.58, 4.63], [9.73, 1.79, 1.68], [10.1, 10.37, 5.37], [3.54, 2.23, 7.92], [5.83, 3.58, 8.58], [1.93, 1.38, 10.35], [10.35, 1.74, 6.74]], "W": [[5.55, 1.71, 8.43], [8.86, 1.98, 9.23], [2.97, 6.15, 5.16], [2.57, 3.16, 9.36], [7.3, 3.33, 4.82], [8.6, 10.06, 4.03], [0.38, 1.35, 8.66], [9.09, 7.29, 3.84], [1.64, 5.32, 7.85], [6.95, 7.81, 2.24], [0.9, 7.71, 10.87], [10.22, 6.86, 8.68], [2.1, 4.99, 0.35], [4.69, 9.3, 10.59], [3.54, 7.26, 1.19], [3.21, 2.43, 0.94], [2.11, 9.64, 2.21], [0.28, 0.55, 2.68], [4.64, 7.28, 6.97], [1.04, 10.41, 10.8], [9.76, 5.9, 1.15], [7.63, 8.1, 8.0], [0.95, 6.77, 2.7], [10.06, 8.87, 1.9], [8.19, 2.95, 0.79], [0.5, 9.14, 4.4], [6.04, 6.99, 10.39], [9.44, 0.16, 0.38], [10.03, 9.6, 8.86], [1.72, 3.8, 5.19], [8.64, 8.18, 10.7], [6.29, 5.37, 7.81], [8.87, 0.4, 6.93], [8.38, 1.56, 3.14], [3.71, 6.12, 9.28], [0.3, 6.48, 5.62], [3.56, 1.57, 6.01], [0.34, 2.27, 0.4], [0.85, 0.86, 5.53], [8.49, 5.99, 6.04], [6.03, 6.05, 4.95], [10.45, 4.0, 6.81], [1.43, 8.36, 7.29], [9.59, 8.63, 6.37], [9.79, 4.59, 3.99], [5.29, 3.98, 10.52], [5.41, 9.64, 7.94], [10.59, 4.2, 9.74], [6.0, 2.18, 2.31], [5.2, 0.99, 10.85], [4.86, 10.23, 2.6], [2.9, 1.36, 3.45], [7.24, 5.02, 2.78], [8.14, 5.3, 9.85], [3.19, 4.77, 2.72], [7.12, 10.52, 1.56], [4.63, 3.46, 4.62], [2.79, 10.76, 7.76], [1.01, 3.58, 2.62], [3.02, 9.75, 5.12], [6.82, 8.59, 5.48], [7.33, 10.5, 9.62], [5.94, 0.53, 4.75], [4.0, 4.16, 7.17], [4.65, 7.86, 3.7]]}}, "density": {"method": "The volume that VASP's r²SCAN gave after the learned potential's quench.", "known_error": "Against 31 measured amorphous metals it was 3% high on average, and its root-mean-square error in a change was 9%.", "g_per_cm3": 16.0}, "resistivity": {"method": "Calculated by the Kubo–Greenwood formula, in r²SCAN without spin, by our plane-wave PAW DFT code, at 500 eV on a shifted 3×3×3 mesh. The formula's delta function is broadened to a half-width of 0.1 eV at 1/e of its height. The conductivity is averaged over the axes. The structure is VASP's relaxed one, with no thermal motion, so the temperature enters only by the Fermi function. Spin–orbit coupling, localisation beyond the cell, and a real sample's impurities, voids and surfaces are left out.", "known_error": "It narrowly missed our bar on 93 measured amorphous metals with under 40% of Mn, Fe and Co. It was about 10% low on average, and the root-mean-square error of the logarithm was 26% (32% among films), against 53% for one constant. By a split made afterwards, the 71 that are based on transition metals give 21% against 28%, with 83% of clearly different pairs in the right order, where our bar is 85%. All ten that measure over 300 µΩ cm came out at 0.4 to 0.7 of that. Only one of the 93 held nitrogen, and none was a boride or phosphide of an early transition metal.", "cautions": ["Some of these results are doubtful; see the notes after them."], "at_300_k_microohm_cm": 197.0, "at_other_broadenings_microohm_cm": {"0.05 eV": 194.0, "0.2 eV": 186.0, "0.4 eV": 181.0}, "notes_on_the_results": {"cautions": ["In this cell, the program found no broadening at which the conductivity is level at 300 K.", "Among the checked alloys that were calculated at 100 to 200 µΩ cm, one constant did as well as this method (22%), so a small difference from another such alloy may not be real."]}}, "density_of_states": {"method": "Our sums over the same levels, in r²SCAN without spin, by our plane-wave PAW DFT code, each broadened by exp(−x²/s²) with s = 0.15 eV, and counting both spins.", "known_error": "It wasn't checked against measurements. A measured Sommerfeld coefficient is larger than the bare one, by the electrons' coupling to vibrations and spins.", "at_the_fermi_level_per_ev_and_atom": 0.45}, "run_times": ["r²SCAN ground state and Kubo–Greenwood sums in our DFT code (97 atoms): 141 s on 16 vCPUs (AMD EPYC)."]}